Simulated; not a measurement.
{"formula": "Sm3Tl5", "space_group": "Cmcm", "property": "surface energy and work function", "of": {"face": "(1 1 0)", "termination": "Tl, with Sm at 0.72 Å beneath it as cut"}, "method": {"name": "r²SCAN on a slab", "program": "our DFT code", "known_error": "In our r²SCAN tests, work functions were 0.2 eV too low on average and up to 0.7 (37 faces of 16 crystals), and five elements' mean surface energies within 21% of measurement; compounds' are untested."}, "notes": ["The surface stress is rough: in our test on one face of a metal, it went from 0.8 to 1.9 N/m with the mesh and the thickness.", "The cut parts a slightly buckled plane of atoms, and a face that ends in the whole plane can have very different values.", "The cut breaks 20.3 Sm–Tl (3.42 to 3.58 Å) and 11.6 Tl–Tl (3.13 to 3.31 Å) bonds per nm², for the two new faces together.", "The slab is bare and stoichiometric. A learned potential (PET-OMat) chose its cut and starting positions, from which r²SCAN relaxed it. A reconstruction may have been missed, and no other thickness was tried.", "The values leave out spin–orbit coupling.", "The remaining notes are on the crystal's structure and ground state.", "Sm is calculated as trivalent, with its 4f electrons held in the core, so their moment and levels are left out. Its PAW file is pslibrary's, regenerated with an added f projector that was set by agreement with VASP.", "The ground state's values with spin–orbit coupling are our DFT code's without it, plus the changes that VASP finds in r²SCAN, since our DFT code can't add it with our PAW files that hold 4f electrons in the core."], "structure": {"cell": {"a": 10.158, "b": 8.235, "c": 10.56}, "sites": [["Sm", "4c", 0, 0.1233, 0.25], ["Sm", "8e", 0.2965, 0, 0], ["Tl", "4c", 0, 0.5076, 0.25], ["Tl", "8f", 0, 0.1938, 0.5413], ["Tl", "8g", 0.2179, 0.7931, 0.25]], "relaxed_in": "r²SCAN", "starting_structure": "a calculated one from the Materials Project", "slab": {"atoms": 32, "thickness_A": 12.8, "surface_cell": {"a": 6.54, "b": 10.56, "gamma": 90.0}}}, "values": {"surface_energy_J_per_m2": 0.84, "work_function_eV": 3.8, "tensile_surface_stress_averaged_over_directions_N_per_m": 0.9, "outer_atoms_move_out_from_slab_middle_A": {"Tl": -0.17}}, "ground_state": {"method": "r²SCAN", "program": "our DFT code", "energy_above_hull_meV_per_atom": 0, "magnetic_order_without_4f_moments": "none"}, "notes_on_the_results": {"notes": ["Another cut of this face gives 0.84 J/m²."]}, "run_times": {"this_property": ["The learned potential PET-OMat, first guess at the structure, which DFT may not use (16 atoms): 8 s on 4 vCPUs (Intel Xeon).", "The learned potential PET-OMat, screening and relaxations of candidate slabs, 3 runs (at most 112 atoms): from 51 s (1 face) to 5.4 min (12 faces) on 16 vCPUs (AMD EPYC), summing to 7.4 min.", "Our DFT code, r²SCAN relaxation in a fixed cell, 5 runs (cell with vacuum): from 38 s (16 atoms, 36 k-points, 6 steps) to 2.1 min (32 atoms, 24 k-points, 7 steps) on 16 vCPUs (Intel Xeon), summing to 8.0 min.", "Our DFT code, r²SCAN single point, 8 runs: from 32 s (16 atoms, 567 k-points) to 2.1 min (32 atoms, 45 k-points, cell with vacuum) on 16 vCPUs (Intel Xeon), summing to 9.8 min.", "Together these used 6.7 vCPU-hours.", "These runs were for 5 cuts of its faces together."]}}